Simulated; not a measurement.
{"title": "Selective deposition: Ru(tmm)(CO)₃ [tricarbonyl(trimethylenemethane)ruthenium] on a layer of the inhibitor ethanedithiol [1,2-ethanedithiol] on bare TiN(100)", "layer": {"each_molecule_binds_by": "ethanedithiol → C₂H₅S₂* + ½ H₂", "molecules_in_the_full_cell": 6, "molecules_per_nm2": 3.4, "note": "The layer is taken as given here, whether or not it would form and last at a process's temperature."}, "notation": "A star marks what is bound to the surface, and an inhibitor's group is written as its formula in square brackets.", "series": [{"series": "Selective deposition: Ru(tmm)(CO)₃ [tricarbonyl(trimethylenemethane)ruthenium] on a layer of ethanedithiol [1,2-ethanedithiol] on each surface", "what_changes": "the surface"}, {"series": "Selective deposition: each precursor on a layer of ethanedithiol [1,2-ethanedithiol] on bare TiN(100)", "what_changes": "the precursor"}, {"series": "Selective deposition: Ru(tmm)(CO)₃ [tricarbonyl(trimethylenemethane)ruthenium] on a layer of each inhibitor on bare TiN(100)", "what_changes": "the inhibitor"}], "method": {"slab": "The slab was cut from the bulk crystal, with 4 atomic layers. The lowest 2 are held at the bulk's places. Its pattern was then repeated in a wider cell. Learned potentials proposed the layer's packing. For this record DFT relaxed all but the 80 held atoms of the slab's 214 (Ti₈₀C₁₂H₃₀N₈₀S₁₂), in a periodic cell of 13.36 by 13.36 Å at 90° (1.78 nm²) that is 27.5 Å high. Those atoms and that height are the full layer's.", "dft": "Plane-wave PAW DFT, with a cutoff of 540 eV (around which the plane waves fade out), a 2×2 mesh of k-points shifted from Γ by 0.5 and 0.5 of a step, Gaussian smearing of 0.2 eV and a dipole correction. Each gas is one molecule in a box, at the same cutoff. Structures were converged on r²SCAN+rVV10's own forces, to 0.05 eV/Å, or at worst 0.1, unless a doubt says otherwise, by our optimiser, in which a learned potential only chooses the next point. Each energy is then a single point with a search for lower electronic states, magnetic ones included. The values in optB88-vdW and rev-vdW-DF2 are such single points on r²SCAN+rVV10's structures, and not those methods' own minima or saddles.", "search": "The structures were proposed by the potential PET-MAD (PET-MAD-S 1.6, learned from r²SCAN without spin), with D3(BJ) added. For binding, the whole precursor was dropped on the layer from up to 24 starts, and the lowest were briefly annealed with the layer. A reaction's own start counts as bound too, unless the potential's way in to it has a hump that would hinder it. A lower start behind such a hump is noted, or listed as a reaction if it binds by over 1.8 eV. Each search's energies count from the lowest, in DFT, of a few forms of the layer alone, among them any lower one that it had itself made. These reactions were searched, unless a note says otherwise: the sort that is fastest on the clean face and up to two others, at the roomiest places that the layer leaves, and the likeliest of a few sorts of attack on the inhibitor. For each, the precursor was lowered into the layer from up to 24 starts, held with its bonds half made, and annealed. The lowest structures were climbed to saddles, or scanned along those bonds. Where the top was low, the precursor was also drawn back out by stages, to look for a higher point on its way in. DFT then converged the best path's top and its products, but didn't follow the path between them. A saddle has a negative curvature in DFT along the reacting bonds, and may have soft unstable motions besides. Where none was reached, the top is a structure that springs held, without the springs' energy, which can lie above or below the true saddle. Where the way in has a top too, the values are for the one whose free energy at 500 K is estimated to be higher, and each rate takes whichever is higher by its own method and temperature. A second learned potential also annealed some of the best structures, and its structure is used where DFT found that clearly lower. A lower pose or path, or another reaction altogether, may exist.", "warnings": "The optimiser's points go through the program's interface for dynamics, which can warn of a trajectory's energy whenever the search jumps to an unrelated structure. A real change of electronic state at a given structure shows against its single point, and is then listed as a doubt.", "states": "All of these are r²SCAN+rVV10's, unless a key names another method. An atom's number is its place in the cell, and a bonded neighbour is any atom within about 1.3 times the sum of the covalent radii, which at a saddle can be a mere contact. Energies count from the surface before the step, with any arriving gas far away. The dipole is the whole cell's, and is positive where its positive end is on top. The room above a site is the mean distance to the inhibitors' nearest heavy atom from points 1.5, 3 and 4.5 Å above it, each counted up to 6 Å. Positions are those of the precursor and the atoms that hold it, with the vacuum along +z.", "rates": "Rates are by transition-state theory, from each named method's energies on r²SCAN+rVV10's structures, with a value for each temperature. The spread is the range of the methods' logarithms. rev-vdW-DF2 and optB88-vdW are close kin, so their agreement shows little. Gases are ideal, with their translation, rigid rotation, symmetry number and spin. Estimated vibrations come from a rule of ours, which turns a gas's rigid motions into soft vibrations and is fitted to calculated ones, so their prefactors are only typical ones. On 919 calculated states, most of them outside that fit, it misses the free energy's thermal part by 12% on average (about 13-fold in a rate at 280 °C), and by far more with bulky ligands, so it's shifted to match a like calculated state where there is one. For a bulky precursor that is bonded or reacting on an insulator's layer, that shift instead comes from fits of ours to how tightly its structure is held, made on about 4,000 calculated states. With each face left out in turn, they miss those states' thermal part by 5% on average (about threefold in a rate at 250 °C). They're less sure in the most crowded states, and at a top that is no saddle. On a conductor's layer the same fits are used, and are less sure, since they were made on insulators. They're corrected there by half of their mean miss on the clean face, for that precursor or else for others. Every site is taken to cover 0.2 nm², to match the calculated one, to ignore its neighbours and to trap each molecule that strikes it while it's empty. Desorption follows from that by detailed balance. “At once” marks a constant over kT/h, about 10¹³ s⁻¹, where this theory fails and no spread is given. A reaction's rate is how fast an unreacted site is converted for good, if that were its only reaction. A product can fall back until its by-product leaves, or until a further step uses it up, which is assumed to take a second. Only the time that a site spends unreacted is counted, so a rate can exceed that step's. The rate includes the wait for a molecule, so it can't exceed the collisions, and methods that all reach that limit may still differ on the barrier. Tunnelling, other conformers and a weakly bound molecule's free gliding are left out, so the spread isn't the whole error. These are single steps on an ideal face, and not rates of growth."}, "known_errors": ["This method's transition states missed our check against measurements: r²SCAN+rVV10 put 18 of 19, mostly of small molecules on silicon and metals, lower against the gas than experiments do, and was off by 0.38 eV on average (76% of their mean size, or 3.7 decades in a rate at 250 °C), and rev-vdW-DF2 by 0.30 eV (59%). A second check judged r²SCAN+rVV10's mean errors by pass marks that we fixed beforehand. Its measurements are mostly of small molecules, and its desorptions mostly of weakly bound ones, near 200 K. The 55 free-energy barriers to desorption from metals were 22% off, mostly too high, which passes, but is no better than guessing one value for all (rev-vdW-DF2 was 30% off, mostly too low, and misses). Without Au and Ag r²SCAN+rVV10's error is 32%, which would miss. The 31 on bare oxides and graphite were 18% off, which passes (rev-vdW-DF2 was 29% off, and misses). The 20 prefactors of desorption were 1.5 decades off, mostly too high, which only just passes, but is no better than guessing one value for all. The 16 free-energy barriers to a first reaction on metals were 26% off, mostly too low, which misses (rev-vdW-DF2 was 26% off, mostly too low, and misses). The 14 free-energy barriers to a layer's decomposition on metals were 51% off, mostly too high, which misses, and is no better than guessing one value for all (rev-vdW-DF2 was 50% off, and misses). The worst was four times too high, in a perfect layer that left its fragments no free site, and 3 more layers gave no value. The 10 chances that a precursor reacts at a collision were 4.2 decades off, too high in 8, which misses, and is no better than guessing one value for all (rev-vdW-DF2 was 4.0 decades off, too high in 8, and misses). About half of those references are our estimates from the dose that saturates a face, whereas the calculation is for its best site. The 12 chances that H₂ or CH₄ reacts at a collision with a metal were 1.6 decades off, too high in 12, which passes (rev-vdW-DF2 was 1.0 decades off, too high in 10, and passes). The 43 full layers' densities were 27% off, which misses. On metals the outcome was right for 42 of 43 molecules that react on heating, and 18 of 27 that leave whole, which misses. Another 5 of its slowest cases hadn't ended. No rate was checked for a precursor of Mo, Ru or Hf, on a native oxide, or for any precursor on a layer.", "The layer is one packing in a small periodic cell, on an ideal slab, and a missing molecule repeats in every cell. A real layer has a range of gaps, and boundaries and dirt, and can spread aside to make room. A co-reactant can also change it, as by hydrolysing a silane's remaining ligands. So these numbers don't say whether a real film grows. No barrier in a layer has been checked against a measurement.", "Forty cases on layers were searched again, from another seed and with twice the effort. In r²SCAN+rVV10, 76 bound states moved by 0.06 eV on average (5% of the binding), and three were lower by 0.2 to 0.9 eV. 126 reactions' tops moved by 0.15 eV (13% of their mean distance from the gas's level): 12 were lower by 0.2 to 1.3 eV, and 14 higher by 0.2 to 1.0. So the fastest rate at 250 °C moved over a hundredfold on 17 of 75 faces. Both searches share their potentials and their rules for sites, and can miss the same path.", "Outside the rates, energies are electronic ones, extrapolated to no smearing, with no zero-point, thermal or entropy terms and no spin–orbit coupling. They hold for this slab and coverage, and the slab's size wasn't varied for this case.", "These are calculated steps on ideal slabs, and no forecast of whether or where a film grows, even where the methods agree. A rule that we built on such steps called 22 of 50 published cases of selective deposition rightly (44%), where always saying “no selectivity” gets 25."], "on_the_full_layer": {"the_layer_alone": {"room_above_the_roomiest_site_Å": 2.5, "work_function_eV": 3.18, "dipole_e_Å": -0.68}, "binding": {"doubts": ["Some of these results are doubtful; see the notes after them."], "value": {"quantity": "adsorption energy of the whole precursor, which is negative where it binds", "eV": {"r²SCAN+rVV10": -0.52, "optB88-vdW": -0.59, "rev-vdW-DF2": -0.38}, "agreement": "The slab's 3 methods with dispersion agree on the sign, and span 0.21 eV, or 40% of r²SCAN+rVV10's value."}, "held_by": "no bond or hydrogen bond, going by distances", "shortest_distances_Å": {"its O to the face's Ti": 2.87}, "height_of_its_Ru_above_the_undisturbed_layer's_highest_heavy_atom_Å": 1.9, "bader_charge_of_the_bound_molecule_e": -0.06, "notes": ["optB88-vdW's values are less sure, since the program warned of the bound precursor (density in vacuum).", "rev-vdW-DF2's values are less sure, since the program warned of the bound precursor (density in vacuum)."], "notes_on_the_results": {"doubts": ["The search met a form of the layer that lies 0.44 eV below the one that it was given, and its energies count from that.", "The program warned of the electronic state or energy of the bound precursor (density in vacuum)."]}}, "reactions": [{"sort": "scission of its Ru–CO bond", "equation": "Ru(tmm)(CO)₃ → Ru(tmm)(CO)₂* + CO*"}, {"sort": "an attack at a lone pair of the inhibitor's S", "equation": "[C₂H₅S₂]* + Ru(tmm)(CO)₃ → [C₂H₅S₂]Ru(tmm)(CO)₂* + CO", "outcome": "DFT converged a saddle. On the way in between the inhibitors, the potential found no hump that lay above both its own top of the reaction and a level 1.1 eV under the gas.", "doubts": ["Some of these results are doubtful; see the notes after them."], "values": [{"quantity": "energy of the saddle, from the layer and the gas apart", "eV": {"r²SCAN+rVV10": 1.17, "optB88-vdW": 0.94, "rev-vdW-DF2": 1.23}, "agreement": "The slab's 3 methods with dispersion agree on the sign, and span 0.29 eV, or 25% of r²SCAN+rVV10's value."}, {"quantity": "barrier, from the bound precursor to the saddle", "eV": {"r²SCAN+rVV10": 1.69, "optB88-vdW": 1.53, "rev-vdW-DF2": 1.61}, "agreement": "The slab's 3 methods with dispersion span 0.16 eV, or 9% of r²SCAN+rVV10's value."}, {"quantity": "reaction energy with all the products on the surface, from the layer and the gas apart", "eV": {"r²SCAN+rVV10": 0.49, "optB88-vdW": 0.35, "rev-vdW-DF2": 0.6}, "agreement": "The slab's 3 methods with dispersion agree on the sign, and span 0.25 eV, or 51% of r²SCAN+rVV10's value."}, {"quantity": "reaction energy with its last product in the gas, from the layer and the gas apart", "eV": {"r²SCAN+rVV10": 0.59, "optB88-vdW": 0.48, "rev-vdW-DF2": 0.68}, "agreement": "The slab's 3 methods with dispersion agree on the sign, and span 0.20 eV, or 34% of r²SCAN+rVV10's value."}], "notes": ["optB88-vdW's values are less sure, since the program warned of the reaction's top (density in vacuum).", "rev-vdW-DF2's values are less sure, since the program warned of the reaction's top, the products on the surface and the surface without what leaves (density in vacuum)."], "states": [{"state": "the reaction's top", "energy_eV": 1.17, "lengths_Å": {"Ru215–S197": 3.71, "Ru215–C226": 2.95}, "height_of_its_Ru_above_the_undisturbed_layer's_highest_heavy_atom_Å": 2.3, "bonded_neighbours_Å": {"S197": "C198 1.83, Ti123 2.61", "Ru215": "C230 1.88, C228 1.88, C217 2.07, C219 2.13, C216 2.26, C218 2.28", "C226": "O227 1.13"}, "bader_charges_e": {"S197": -0.51, "Ru215": 0.83, "C226": 1.15}, "work_function_eV": 3.4, "dipole_e_Å": -0.91}, {"state": "the products on the surface", "energy_eV": 0.49, "lengths_Å": {"Ru215–S197": 2.56, "Ru215–C226": 5.33}, "height_of_its_Ru_above_the_undisturbed_layer's_highest_heavy_atom_Å": 1.5, "bonded_neighbours_Å": {"S197": "C198 1.82, Ru215 2.56, Ti123 2.82", "Ru215": "C230 1.87, C228 1.88, C217 2.08, C219 2.19, C218 2.27, C216 2.28, S197 2.56", "C226": "O227 1.13"}, "bader_charges_e": {"S197": -0.48, "Ru215": 0.84, "C226": 1.21}, "work_function_eV": 3.64, "dipole_e_Å": -1.13}, {"state": "the surface without what leaves", "energy_eV": 0.59, "lengths_Å": {"Ru215–S197": 2.56}, "height_of_its_Ru_above_the_undisturbed_layer's_highest_heavy_atom_Å": 1.5, "bonded_neighbours_Å": {"S197": "C198 1.82, Ru215 2.56, Ti123 2.82", "Ru215": "C230 1.87, C228 1.88, C217 2.08, C219 2.19, C218 2.27, C216 2.28, S197 2.56"}, "bader_charges_e": {"S197": -0.48, "Ru215": 0.84}, "work_function_eV": 3.61, "dipole_e_Å": -1.11}], "positions_Å": {"the reaction's top": "Ti123 12.05 9.33 12.41; S197 12.10 8.90 14.98; C198 10.46 8.20 15.35; Ru215 12.98 9.94 18.43; C216 11.32 8.67 19.29; C217 11.13 10.08 19.36; C218 10.88 10.78 18.15; C219 12.11 10.74 20.20; H220 11.59 8.13 20.18; H221 10.77 8.11 18.53; H222 10.84 11.87 18.18; H223 10.31 10.31 17.36; H224 12.11 11.82 20.25; H225 12.43 10.23 21.11; C226 13.67 7.31 17.29; O227 13.29 6.31 17.68; C228 14.45 9.15 19.29; O229 15.33 8.74 19.92; C230 13.94 11.49 17.99; O231 14.49 12.50 17.90"}, "notes_on_the_results": {"doubts": ["Its saddle wasn't followed down to the reactants and the products.", "The search met a form of the layer that lies 0.44 eV below the one that it was given, and its energies count from that.", "The program warned of the electronic state or energy of the reaction's top (density in vacuum)."]}}], "not_searched": ["The clean face's reaction Ru(tmm)(CO)₃ → C₇H₅O₃Ru* + H*, by C–H scission, with the H going to the face's N wasn't searched here.", "The clean face's reaction Ru(tmm)(CO)₃ → RuC₇H₆O₃*, with new covalent bonds wasn't searched here."], "rates": {"celsius": [150, 250, 350], "gas_pressure_Pa": 10, "log10_collisions_with_a_site_per_second": [4.2, 4.2, 4.1], "the_whole_molecule": {"vibrations": "estimated", "entropy_of_adsorption_J_per_mol_K_at_250_C_and_1_bar": -184, "desorption": {"log10_rate_constant_per_second": {"r²SCAN+rVV10": [12.7, "at once", "at once"], "rev-vdW-DF2": ["at once", "at once", "at once"], "optB88-vdW": [11.9, 13.0, "at once"]}}, "log10_share_of_sites_taken_if_it_did_not_react": {"r²SCAN+rVV10": [-8.5, -9.5, -10.1], "rev-vdW-DF2": [-10.2, -10.9, -11.3], "optB88-vdW": [-7.7, -8.8, -9.6], "spread": [2.5, 2.1, 1.7]}}, "reactions": [{"equation": "Ru(tmm)(CO)₃ → Ru(tmm)(CO)₂* + CO*"}, {"equation": "[C₂H₅S₂]* + Ru(tmm)(CO)₃ → [C₂H₅S₂]Ru(tmm)(CO)₂* + CO, where the inhibitor's group is in square brackets", "vibrations": "estimated", "over_its_transition_state_from_the_bound_molecule": {"log10_prefactor_per_second_at_250_C": 13.0, "arrhenius_activation_energy_eV_at_250_C": {"r²SCAN+rVV10": 1.63, "rev-vdW-DF2": 1.55, "optB88-vdW": 1.47}, "log10_rate_constant_per_second": {"r²SCAN+rVV10": [-6.5, -2.8, -0.2], "rev-vdW-DF2": [-5.5, -1.9, 0.4], "optB88-vdW": [-4.6, -1.2, 1.1], "spread": [1.9, 1.6, 1.3]}}, "log10_reverse_rate_constant_per_second": {"r²SCAN+rVV10": [4.9, 6.4, 7.5], "rev-vdW-DF2": [5.5, 6.9, 7.9], "optB88-vdW": [6.0, 7.3, 8.2], "spread": [1.1, 0.9, 0.7]}, "desorption_of_its_by_product": "at once", "log10_chance_that_a_colliding_molecule_reacts_before_it_leaves": {"r²SCAN+rVV10": [-19.2, -16.4, -14.5], "rev-vdW-DF2": [-19.9, -17.0, -15.0], "optB88-vdW": [-16.5, -14.2, -12.7], "spread": [3.4, 2.8, 2.3]}, "log10_rate_per_site_per_second_if_it_were_the_only_reaction": {"r²SCAN+rVV10": [-15.0, -12.3, -10.4], "rev-vdW-DF2": [-15.7, -12.8, -10.8], "optB88-vdW": [-12.2, -10.0, -8.5], "spread": [3.5, 2.8, 2.3]}}]}}, "on_the_layer_with_one_molecule_missing": {"the_layer_alone": {"room_above_the_roomiest_site_Å": 3.5, "work_function_eV": 3.16, "dipole_e_Å": -0.66}, "binding": {"value": {"quantity": "adsorption energy of the whole precursor, which is negative where it binds", "eV": {"r²SCAN+rVV10": -0.9, "optB88-vdW": -1.0, "rev-vdW-DF2": -0.72}, "agreement": "The slab's 3 methods with dispersion agree on the sign, and span 0.28 eV, or 31% of r²SCAN+rVV10's value."}, "held_by": "bonding of its O to the face's Ti", "shortest_distances_Å": {"its O to the face's Ti": 2.29}, "height_of_its_Ru_above_the_undisturbed_layer's_highest_heavy_atom_Å": 1.4, "bader_charge_of_the_bound_molecule_e": -0.08, "notes_on_the_results": {"doubts": ["The search met a form of the layer that lies 0.24 eV below the one that it was given, and its energies count from that."]}}, "reactions": [{"sort": "scission of its Ru–CO bond", "equation": "Ru(tmm)(CO)₃ → Ru(tmm)(CO)₂* + CO*"}, {"sort": "an attack at a lone pair of the inhibitor's S", "equation": "[C₂H₅S₂]* + Ru(tmm)(CO)₃ → [C₂H₅S₂]Ru(tmm)(CO)₂* + CO", "outcome": "DFT converged a saddle.", "doubts": ["Its way in between the inhibitors wasn't followed all the way from the gas, and may have a higher point.", "Some of these results are doubtful; see the notes after them."], "values": [{"quantity": "energy of the saddle, from the layer and the gas apart", "eV": {"r²SCAN+rVV10": 0.83, "optB88-vdW": 0.64, "rev-vdW-DF2": 0.98}, "agreement": "The slab's 3 methods with dispersion agree on the sign, and span 0.34 eV, or 41% of r²SCAN+rVV10's value."}, {"quantity": "barrier, from the bound precursor to the saddle", "eV": {"r²SCAN+rVV10": 1.73, "optB88-vdW": 1.64, "rev-vdW-DF2": 1.69}, "agreement": "The slab's 3 methods with dispersion span 0.09 eV, or 5% of r²SCAN+rVV10's value."}, {"quantity": "reaction energy with all the products on the surface, from the layer and the gas apart", "eV": {"r²SCAN+rVV10": -0.17, "optB88-vdW": -0.3, "rev-vdW-DF2": 0.06}, "agreement": "The slab's 3 methods with dispersion disagree on the sign, and span 0.36 eV, or 212% of r²SCAN+rVV10's value."}, {"quantity": "reaction energy with its last product in the gas, from the layer and the gas apart", "eV": {"r²SCAN+rVV10": 0.05, "optB88-vdW": -0.04, "rev-vdW-DF2": 0.24}, "agreement": "The slab's 3 methods with dispersion disagree on the sign, and span 0.28 eV, about a value near zero."}], "states": [{"state": "the reaction's top", "energy_eV": 0.83, "lengths_Å": {"Ru206–S170": 3.14, "Ru206–C217": 2.61}, "height_of_its_Ru_above_the_undisturbed_layer's_highest_heavy_atom_Å": 0.7, "bonded_neighbours_Å": {"S170": "C171 1.82, Ti126 2.57", "Ru206": "C221 1.83, C219 1.90, C208 2.07, C210 2.14, C209 2.23, C207 2.35", "C217": "O218 1.14"}, "bader_charges_e": {"S170": -0.5, "Ru206": 0.88, "C217": 1.1}, "work_function_eV": 3.32, "dipole_e_Å": -0.81}, {"state": "the products on the surface", "energy_eV": -0.17, "lengths_Å": {"Ru206–S170": 2.47, "Ru206–C217": 4.05}, "height_of_its_Ru_above_the_undisturbed_layer's_highest_heavy_atom_Å": 0.2, "bonded_neighbours_Å": {"S170": "C171 1.82, Ru206 2.47, Ti126 2.59", "Ru206": "C221 1.83, C219 1.89, C208 2.08, C210 2.21, C209 2.23, C207 2.29, S170 2.47", "C217": "O218 1.13"}, "bader_charges_e": {"S170": -0.47, "Ru206": 0.87, "C217": 1.2}, "work_function_eV": 3.42, "dipole_e_Å": -0.92}, {"state": "the surface without what leaves", "energy_eV": 0.05, "lengths_Å": {"Ru206–S170": 2.47}, "height_of_its_Ru_above_the_undisturbed_layer's_highest_heavy_atom_Å": 0.2, "bonded_neighbours_Å": {"S170": "C171 1.82, Ru206 2.47, Ti126 2.59", "Ru206": "C221 1.83, C219 1.89, C208 2.07, C210 2.21, C209 2.23, C207 2.29, S170 2.47"}, "bader_charges_e": {"S170": -0.48, "Ru206": 0.87}, "work_function_eV": 3.4, "dipole_e_Å": -0.9}], "notes_on_the_results": {"doubts": ["Its saddle wasn't followed down to the reactants and the products.", "The search met a form of the layer that lies 0.24 eV below the one that it was given, and its energies count from that.", "Bonds that the equation doesn't show have changed in the products on the surface (Ti128–S197 and Ti139–S164 parted), and its energy includes that.", "Bonds that the equation doesn't show have changed in the surface without what leaves (Ti128–S197 and Ti139–S164 parted), and its energy includes that."]}}], "not_searched": ["The clean face's reaction Ru(tmm)(CO)₃ → C₇H₅O₃Ru* + H*, by C–H scission, with the H going to the face's N wasn't searched here.", "The clean face's reaction Ru(tmm)(CO)₃ → RuC₇H₆O₃*, with new covalent bonds wasn't searched here."], "rates": {"celsius": [150, 250, 350], "gas_pressure_Pa": 10, "log10_collisions_with_a_site_per_second": [4.2, 4.2, 4.1], "the_whole_molecule": {"vibrations": "estimated", "entropy_of_adsorption_J_per_mol_K_at_250_C_and_1_bar": -179, "desorption": {"log10_prefactor_per_second_at_250_C": 17.3, "arrhenius_activation_energy_eV_at_250_C": {"r²SCAN+rVV10": 0.83, "rev-vdW-DF2": 0.64, "optB88-vdW": 0.93}, "log10_rate_constant_per_second": {"r²SCAN+rVV10": [7.4, 9.4, 10.6], "rev-vdW-DF2": [9.6, 11.1, 12.1], "optB88-vdW": [6.2, 8.4, 9.8], "spread": [3.4, 2.7, 2.3]}}, "log10_share_of_sites_taken_if_it_did_not_react": {"r²SCAN+rVV10": [-3.2, -5.2, -6.5], "rev-vdW-DF2": [-5.4, -6.9, -8.0], "optB88-vdW": [-2.0, -4.2, -5.6], "spread": [3.4, 2.7, 2.4]}}, "reactions": [{"equation": "Ru(tmm)(CO)₃ → Ru(tmm)(CO)₂* + CO*"}, {"equation": "[C₂H₅S₂]* + Ru(tmm)(CO)₃ → [C₂H₅S₂]Ru(tmm)(CO)₂* + CO, where the inhibitor's group is in square brackets", "vibrations": "estimated", "over_its_transition_state_from_the_bound_molecule": {"log10_prefactor_per_second_at_250_C": 12.1, "arrhenius_activation_energy_eV_at_250_C": {"r²SCAN+rVV10": 1.72, "rev-vdW-DF2": 1.68, "optB88-vdW": 1.63}, "log10_rate_constant_per_second": {"r²SCAN+rVV10": [-8.3, -4.4, -1.8], "rev-vdW-DF2": [-7.9, -4.1, -1.5], "optB88-vdW": [-7.3, -3.6, -1.1], "spread": [1.0, 0.8, 0.7]}}, "log10_reverse_rate_constant_per_second": {"r²SCAN+rVV10": [0.5, 2.7, 4.3], "rev-vdW-DF2": [1.5, 3.5, 4.9], "optB88-vdW": [1.2, 3.3, 4.8], "spread": [1.0, 0.8, 0.6]}, "desorption_of_its_by_product": "at once", "log10_chance_that_a_colliding_molecule_reacts_before_it_leaves": {"r²SCAN+rVV10": [-15.8, -13.8, -12.4], "rev-vdW-DF2": [-17.5, -15.2, -13.5], "optB88-vdW": [-13.5, -11.9, -10.8], "spread": [4.0, 3.3, 2.7]}, "log10_rate_per_site_per_second_if_it_were_the_only_reaction": {"r²SCAN+rVV10": [-11.5, -9.6, -8.2], "rev-vdW-DF2": [-13.3, -11.0, -9.4], "optB88-vdW": [-9.3, -7.8, -6.7], "spread": [4.0, 3.2, 2.7]}}]}}, "run_times": ["annealing of the layer with the learned potential PET-MAD and D3(BJ), 2 runs (205 to 214 atoms): 742 to 1,676 s each on 16 vCPUs (Intel Xeon).", "search for the precursor's poses on the layer with the learned potential PET-MAD and D3(BJ), 2 runs (222 to 231 atoms): 938 to 1,218 s each on 16 vCPUs (AMD EPYC, Intel Xeon).", "search for the precursor's reaction in the layer with the learned potential PET-MAD and D3(BJ), 5 runs (222 to 231 atoms): 2,259 to 4,121 s each on 16 vCPUs (AMD EPYC, Intel Xeon).", "r²SCAN+rVV10 relaxation of a molecule in the DFT code, with the learned potential PET-MAD choosing the steps, 2 runs (2 to 17 atoms): 14 to 42 s each on 8 vCPUs (AMD EPYC).", "r²SCAN+rVV10 single point of a molecule in the DFT code, with a search for lower electronic states, 2 runs (2 to 17 atoms): 18 to 45 s each on 8 vCPUs (AMD EPYC).", "r²SCAN+rVV10 relaxation, with the learned potential PET-MAD choosing the steps, 17 runs (205 to 231 atoms): 126 to 1,674 s each on 16 vCPUs (AMD EPYC, Intel Xeon).", "anneals by molecular dynamics, and relaxations with a learned potential, and not DFT, 8 runs (222 to 231 atoms): 135 to 241 s each on one shared H100.", "r²SCAN+rVV10 single point, with a search for lower electronic states, 13 runs (214 to 231 atoms): 1,336 to 4,593 s each on 16 vCPUs (AMD EPYC, Intel Xeon).", "r²SCAN+rVV10 search for a saddle in the DFT code, with the learned potential PET-MAD choosing the steps, 8 runs (222 to 231 atoms): 2,876 to 9,016 s each on 16 vCPUs (AMD EPYC, Intel Xeon).", "rev-vdW-DF2 single point, with a search for lower electronic states, 15 runs (205 to 231 atoms): 353 to 1,465 s each on 16 vCPUs (AMD EPYC, Intel Xeon).", "optB88-vdW single point, with a search for lower electronic states, 15 runs (205 to 231 atoms): 392 to 2,683 s each on 16 vCPUs (AMD EPYC, Intel Xeon).", "rev-vdW-DF2 single point of a molecule in the DFT code, with a search for lower electronic states, 2 runs (2 to 17 atoms): 12 to 36 s each on 8 vCPUs (AMD EPYC).", "optB88-vdW single point of a molecule in the DFT code, with a search for lower electronic states, 2 runs (2 to 17 atoms): 10 to 38 s each on 8 vCPUs (AMD EPYC).", "a run of the DFT code that needed more memory, 2 runs (205 to 222 atoms): 2,096 to 3,930 s each on 16 vCPUs (Intel Xeon).", "r²SCAN+rVV10 single point, with a search for lower electronic states, 2 runs (205 to 222 atoms): 752 to 1,462 s each on 32 vCPUs (AMD EPYC, Intel Xeon).", "r²SCAN+rVV10 held relaxation, with the learned potential PET-MAD choosing the steps (222 atoms): 2,476 s on 16 vCPUs (Intel Xeon)."]}